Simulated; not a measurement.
{"title": "H(g) + Cl* → HCl(g), at a surface Ge atom on Cl-covered Ge(001)-2×1", "sort": "abstraction by a radical", "process": "epitaxy on Ge from the vapour, or its doping, pretreatment or contamination", "equation": "H(g) + Cl* → HCl(g)", "surface": "Cl-covered Ge(001)-2×1: rows of dimers, eight to a cell. Each dangling bond bears Cl. The site is a surface Ge atom. In the equation, * marks a group on the surface.", "molecules": ["atomic hydrogen"], "series": [{"series": "abstraction by a radical, as the crystal changes (reaction: H(g) + Cl* → HCl(g); face: (001)-2×1; cover of the other sites: Cl)", "what_changes": "the crystal", "here": "Ge, at a surface Ge atom"}, {"series": "abstraction by a radical, as the reaction changes (crystal: Ge; face: (001)-2×1; cover of the other sites: Cl; at a surface Ge atom)", "what_changes": "the reaction", "here": "H(g) + Cl* → HCl(g)"}, {"series": "abstraction by a radical, as the face changes (reaction: H(g) + Cl* → HCl(g); crystal: Ge; cover of the other sites: Cl; at a surface Ge atom)", "what_changes": "the face", "here": "(001)-2×1"}, {"series": "abstraction by a radical, as the site's atoms change (reaction: H(g) + Cl* → HCl(g); crystal: Ge; face: (001)-2×1; cover of the other sites: Cl)", "what_changes": "the site's atoms", "here": "at a surface Ge atom"}], "method": {"slab": "The slab has 7 atomic layers, and was built at the bulk's r²SCAN+rVV10 lattice constants. Its lowest two layers are held, as is the underside's ending of H. The top's reconstruction and cover were chosen, and weren't tested against others. For this record DFT relaxed all but the 64 held atoms of the slab's 160 (Ge₁₁₂H₃₂Cl₁₆), in a periodic cell of 16.00 by 16.00 Å at 90° (2.56 nm²) that is 27.5 Å high.", "dft": "Plane-wave PAW DFT in our DFT code, with a cutoff of 510 eV (around which the plane waves fade out), the single k-point (0.25, 0.25), Gaussian smearing of 0.02 eV and a dipole correction. Each gas is one molecule in a box, at the same cutoff. Structures were converged on r²SCAN+rVV10's own forces, to 0.03 eV/Å unless a doubt says otherwise, by our optimiser, in which a learned potential only chooses the next point. Each energy is then a single point with a search for lower electronic states, magnetic ones included. The values in HSE06-D3(BJ), rev-vdW-DF2 and RPBE are such single points on r²SCAN+rVV10's structures, and not those methods' own minima or saddles. RPBE has no dispersion term, so can put a state that dispersion binds, as it does a large adsorbed molecule, far too high.", "search": "Paths were searched with the potential PET-MAD (PET-MAD-S 1.6, learned from r²SCAN without spin), with D3(BJ) added. From 1 choice of reacting atoms it relaxed 80 poses with the bonds half made, tried to climb from 6 of them to saddles, and drove the bonds from 10 other starts, and found 10 paths, repeats included. One of the lowest paths was then tried in DFT. Each saddle has a negative curvature in DFT, and was followed down on both sides. A lower path, or another reaction altogether, may exist. Any barrier between the gas and the path's start wasn't searched for in DFT.", "clusters": "A value “on a cluster” is the slab's in HSE06-D3(BJ), plus the named method's less HSE06-D3(BJ)'s on H10ClGe4, which is cut from each structure around the reacting atoms, with H on its 9 cut bonds. A gas is its own cluster. Those runs are our DFT code's, all-electron and scalar-relativistic, with the functionals in x2c-TZVPPall with added diffuse functions, and with no counterpoise correction. CCSD(T) is on restricted Hartree–Fock orbitals, with a frozen core and frozen natural orbitals, in x2c-TZVPPall, and MP2 adds the step to x2c-QZVPPall with diffuse functions, without extrapolating. Whatever the cluster leaves out, such as most of a molecule's binding by dispersion, stays the hybrid's. As a test of the cut, the change from r²SCAN+rVV10 to HSE06-D3(BJ) in the reaction energy differs by 0.00 eV between cluster and slab, or 0% of that value.", "zero_point_terms": "They are harmonic, from the vibrations of 6 atoms at and around the reacting bonds, with all the others held. Each is for r²SCAN+rVV10's own states, and needn't suit a method whose value is between others.", "warnings": "The optimiser's points go through the program's interface for dynamics, which can warn of a trajectory's energy whenever the search jumps to an unrelated structure. A real change of electronic state at a given structure shows against its single point, and is then listed as a doubt."}, "known_errors": ["This sort of step missed our check against measurements. Against 3 measured activation energies for an H atom to take hydrogen from silicon or diamond, with zero-point terms added and the lowest of our mechanisms for each, r²SCAN+rVV10 was off by 0.15 eV on average (131% of their mean size), and too low in each. Most of that error is diamond's, as silicon has almost no barrier.", "In 94 random steps of this kind, a second search with two to four times the tries found a path more than 0.1 eV lower, or one with no barrier, in 6, where barriers averaged 1.0 eV. Six slower ones hadn't ended, and neither search can find a mechanism that wasn't among its routes.", "On our structures, mostly of non-metals, VASP's single points repeated 133 of r²SCAN+rVV10's barriers to 0.008 eV on average (1% of their mean size), and 159 reaction energies to 0.012 eV (1%). A finer k-mesh moved such values by under 0.01 eV on average (under 1%), and by 0.17 eV at most.", "Energies are electronic ones, extrapolated to no smearing, with no zero-point, thermal or entropy terms and no spin–orbit coupling. They hold for this slab and coverage, and the slab's size wasn't varied for this case."], "reacting_bonds": {"site_and_mechanism": "the radical bonds to the Cl atom", "bonds_to_form": ["H161–Cl159"], "bonds_to_break": ["Ge11–Cl159"]}, "outcome": "One saddle was found on the path. The path's largest rise is from the path's end to the products apart.", "values": [{"quantity": "barrier", "definition": "The energy of the saddle less that of the path's start.", "eV": {"r²SCAN+rVV10": 0.08, "CCSD(T) on a cluster": 0.22, "HSE06-D3(BJ)": 0.14, "rev-vdW-DF2": 0.02, "RPBE": 0.04, "ωB97M-V on a cluster": 0.24}, "agreement": "The slab's 3 methods with dispersion span 0.12 eV.", "zero_point_term_to_add_eV": {"r²SCAN+rVV10": -0.01}}, {"quantity": "saddle's energy from the gas", "definition": "The energy of the saddle less that of the reactants apart. It's negative where the saddle lies below the gas's level.", "eV": {"r²SCAN+rVV10": 0.0, "CCSD(T) on a cluster": 0.21, "HSE06-D3(BJ)": 0.12, "rev-vdW-DF2": -0.05, "RPBE": 0.13, "ωB97M-V on a cluster": 0.25}, "agreement": "The slab's 3 methods with dispersion disagree on the sign, and span 0.17 eV.", "zero_point_term_to_add_eV": {"r²SCAN+rVV10": 0.02}}, {"quantity": "reverse barrier", "definition": "The energy of the saddle less that of the path's end.", "eV": {"r²SCAN+rVV10": 1.17, "CCSD(T) on a cluster": 1.37, "HSE06-D3(BJ)": 1.26, "rev-vdW-DF2": 1.33, "RPBE": 1.4, "ωB97M-V on a cluster": 1.44}, "agreement": "The slab's 3 methods with dispersion span 0.16 eV, or 14% of r²SCAN+rVV10's value.", "zero_point_term_to_add_eV": {"r²SCAN+rVV10": -0.16}}, {"quantity": "largest rise", "definition": "Each method's own largest rise from one state to a later one, between the reactants and the products, among the states that it calculated. In r²SCAN+rVV10 it's from the path's end to the products apart.", "eV": {"r²SCAN+rVV10": 0.24, "CCSD(T) on a cluster": 0.23, "HSE06-D3(BJ)": 0.28, "rev-vdW-DF2": 0.26, "RPBE": 0.13, "ωB97M-V on a cluster": 0.26}, "agreement": "The slab's 3 methods with dispersion span 0.04 eV, or 17% of r²SCAN+rVV10's value.", "zero_point_term_to_add_eV": {"r²SCAN+rVV10": -0.03}}, {"quantity": "adsorption energy", "definition": "The energy of the path's start less that of the reactants apart. It's negative where the gas binds, before it reacts. Only places near the reacting sites were searched.", "eV": {"r²SCAN+rVV10": -0.07, "CCSD(T) on a cluster": -0.02, "HSE06-D3(BJ)": -0.02, "rev-vdW-DF2": -0.07, "RPBE": 0.08, "ωB97M-V on a cluster": 0.01}, "agreement": "The slab's 3 methods with dispersion agree on the sign, and span 0.05 eV. RPBE, without dispersion, has the opposite sign to r²SCAN+rVV10.", "zero_point_term_to_add_eV": {"r²SCAN+rVV10": 0.03}}, {"quantity": "reaction energy", "definition": "The energy of the products apart less that of the reactants apart. It's negative where the step releases energy. The surface after was relaxed from this path's end, and may not be in its lowest form.", "eV": {"r²SCAN+rVV10": -0.93, "CCSD(T) on a cluster": -0.93, "HSE06-D3(BJ)": -0.86, "rev-vdW-DF2": -1.12, "RPBE": -1.28, "ωB97M-V on a cluster": -0.93}, "agreement": "The slab's 3 methods with dispersion agree on the sign, and span 0.26 eV, or 28% of r²SCAN+rVV10's value. RPBE, without dispersion, has the same sign as r²SCAN+rVV10.", "zero_point_term_to_add_eV": {"r²SCAN+rVV10": 0.15}}, {"quantity": "reaction energy before anything leaves", "definition": "The energy of the path's end less that of the reactants apart.", "eV": {"r²SCAN+rVV10": -1.16, "CCSD(T) on a cluster": -1.17, "HSE06-D3(BJ)": -1.14, "rev-vdW-DF2": -1.38, "RPBE": -1.27, "ωB97M-V on a cluster": -1.19}, "agreement": "The slab's 3 methods with dispersion agree on the sign, and span 0.24 eV, or 21% of r²SCAN+rVV10's value. RPBE, without dispersion, has the same sign as r²SCAN+rVV10.", "zero_point_term_to_add_eV": {"r²SCAN+rVV10": 0.18}}, {"quantity": "desorption energy of what leaves", "definition": "The energy of the products apart less that of the path's end. It includes the surface's relaxation afterwards, and no barrier to it was searched for.", "eV": {"r²SCAN+rVV10": 0.24, "CCSD(T) on a cluster": 0.23, "HSE06-D3(BJ)": 0.28, "rev-vdW-DF2": 0.26, "RPBE": -0.01, "ωB97M-V on a cluster": 0.26}, "agreement": "The slab's 3 methods with dispersion agree on the sign, and span 0.04 eV, or 17% of r²SCAN+rVV10's value.", "zero_point_term_to_add_eV": {"r²SCAN+rVV10": -0.03}}], "rate_constants": {"about": "log₁₀ of rates in s⁻¹ over one saddle at one site, by harmonic transition-state theory. Each takes its method's energies, and r²SCAN+rVV10's quantum vibrations of the atoms that the zero-point terms cover, with those under 50 cm⁻¹ raised to that. The spread is that of the methods with dispersion. It isn't the whole error, since tunnelling, other paths, anharmonic motion and the other atoms' entropy are left out. None is given where a barrier is too low for the theory, or from a molecule that the method binds by under 3kT. They haven't been checked against measurements, and aren't rates of growth or etching.", "tables": [{"of": "From the gas over the saddle. It's for a free site and an ideal gas at 1 Torr, and holds while adsorbed molecules mostly desorb again. None is given where they would mostly fill the site.", "rates": [{"celsius": 300, "log10_per_second": {"r²SCAN+rVV10": null, "CCSD(T) on a cluster": 4.1, "HSE06-D3(BJ)": 4.9, "rev-vdW-DF2": null, "RPBE": 4.8, "ωB97M-V on a cluster": 3.7}}, {"celsius": 400, "log10_per_second": {"r²SCAN+rVV10": null, "CCSD(T) on a cluster": 4.4, "HSE06-D3(BJ)": 5.1, "rev-vdW-DF2": null, "RPBE": 5.0, "ωB97M-V on a cluster": 4.1}}, {"celsius": 500, "log10_per_second": {"r²SCAN+rVV10": null, "CCSD(T) on a cluster": 4.7, "HSE06-D3(BJ)": 5.2, "rev-vdW-DF2": null, "RPBE": 5.2, "ωB97M-V on a cluster": 4.4}}]}, {"of": "Backwards from the path's end over the saddle. The molecule can desorb instead, so this doesn't rank gases by how readily they react.", "rates": [{"celsius": 300, "log10_per_second": {"r²SCAN+rVV10": 3.9, "CCSD(T) on a cluster": 2.1, "HSE06-D3(BJ)": 3.1, "rev-vdW-DF2": 2.5, "RPBE": null, "ωB97M-V on a cluster": 1.5}, "spread_in_decades": 2.4}, {"celsius": 400, "log10_per_second": {"r²SCAN+rVV10": 5.3, "CCSD(T) on a cluster": 3.8, "HSE06-D3(BJ)": 4.6, "rev-vdW-DF2": 4.1, "RPBE": null, "ωB97M-V on a cluster": 3.3}, "spread_in_decades": 2.0}, {"celsius": 500, "log10_per_second": {"r²SCAN+rVV10": 6.3, "CCSD(T) on a cluster": 5.0, "HSE06-D3(BJ)": 5.7, "rev-vdW-DF2": 5.3, "RPBE": null, "ωB97M-V on a cluster": 4.5}, "spread_in_decades": 1.8}]}]}, "notes": ["In the potential, 10 of the 10 paths that were found reached the product with no saddle."], "states": {"about": "All of these are r²SCAN+rVV10's, unless a key names another method. An atom's number is its place in the cell, and a bonded neighbour is any atom within about 1.3 times the sum of the covalent radii, which at a saddle can be a mere contact. Energies count from the surface before the step, with any arriving gas far away. An imaginary wavenumber is from DFT's curvature along a direction that the optimiser's model gave, so its size is a lower limit. Stiff vibrations are the harmonic ones above 1300 cm⁻¹, of the atoms around the reacting bonds alone. Bader's charges are left out where their basins were doubtful, and on a slab with covalent bonds between like atoms, where their signs can mislead. Löwdin's are on another scale, and are too positive by the electrons that their orbitals miss, as their mean shows. Atoms' moments are Hirshfeld's. A slab's gap and edges are those of the whole thin slab at its k-points, surface states and underside included, so they aren't the material's own. Those points omit Γ, so they can overstate even the slab's gap, and serve only to compare states. Where a molecule has no bound empty level, its LUMO is a state of its box. The dipole is the whole cell's, and is positive where its positive end is on top.", "in_order": [{"state": "the surface before the step", "is": "a minimum", "lengths_Å": {"Ge11–Cl159": 2.15}, "bonded_neighbours_Å": {"Ge11": "Cl159 2.15, Ge23 2.45, Ge27 2.45, Ge12 2.52", "Cl159": "Ge11 2.15"}, "loewdin_charges_e": {"Ge11": 0.32, "Cl159": -0.19, "mean of all atoms": 0.03}, "gap_eV": {"r²SCAN+rVV10": 1.75, "HSE06-D3(BJ)": 2.15}, "band_edges_from_the_vacuum_eV": {"r²SCAN+rVV10": {"highest_filled": -6.6, "lowest_empty": -4.85}, "HSE06-D3(BJ)": {"highest_filled": -6.86, "lowest_empty": -4.71}}, "dipole_e_Å": -2.05}, {"state": "the arriving gas", "is": "an atom of H", "bonded_neighbours_Å": {"H161": "none"}, "loewdin_charges_e": {"H161": 0.0, "mean of all atoms": 0.0}, "moments_muB": {"molecule": 1.0, "H161": 1.0}}, {"state": "the path's start", "is": "a minimum", "energy_eV": -0.07, "lengths_Å": {"H161–Cl159": 3.09, "Ge11–Cl159": 2.15}, "bonded_neighbours_Å": {"Ge11": "Cl159 2.15, Ge23 2.45, Ge27 2.45, Ge12 2.52", "Cl159": "Ge11 2.15", "H161": "none"}, "loewdin_charges_e": {"Ge11": 0.32, "Cl159": -0.19, "H161": -0.01, "mean of all atoms": 0.03}, "moments_muB": {"cell": 1.0, "H161": 0.89}, "gap_eV": {"r²SCAN+rVV10": 1.75, "HSE06-D3(BJ)": 2.15}, "dipole_e_Å": -2.06}, {"state": "the saddle", "is": "a saddle", "energy_eV": 0.0, "lengths_Å": {"H161–Cl159": 1.96, "Ge11–Cl159": 2.21}, "angles_deg": {"Ge11–Cl159–H161": 176}, "imaginary_wavenumber_per_cm": 431, "bonded_neighbours_Å": {"Ge11": "Cl159 2.21, Ge23 2.45, Ge27 2.45, Ge12 2.52", "Cl159": "Ge11 2.21", "H161": "none"}, "loewdin_charges_e": {"Ge11": 0.28, "Cl159": -0.17, "H161": 0.03, "mean of all atoms": 0.03}, "moments_muB": {"cell": 1.0, "H161": 0.71}, "gap_eV": {"r²SCAN+rVV10": 1.74, "HSE06-D3(BJ)": 2.15}, "dipole_e_Å": -2.03}, {"state": "the path's end", "is": "a minimum", "energy_eV": -1.16, "lengths_Å": {"H161–Cl159": 1.29, "Ge11–Cl159": 3.28}, "stiff_vibrations_per_cm": [2769], "bonded_neighbours_Å": {"Ge11": "Ge23 2.46, Ge27 2.46, Ge12 2.53", "Cl159": "H161 1.29", "H161": "Cl159 1.29"}, "loewdin_charges_e": {"Ge11": 0.1, "Cl159": -0.14, "H161": 0.26, "mean of all atoms": 0.03}, "moments_muB": {"cell": 1.0, "Ge11": 0.46}, "gap_eV": {"r²SCAN+rVV10": 0.8, "HSE06-D3(BJ)": 1.13}, "dipole_e_Å": -1.98}, {"state": "the surface after the step", "is": "a minimum", "bonded_neighbours_Å": {"Ge11": "Ge23 2.46, Ge27 2.46, Ge12 2.53"}, "loewdin_charges_e": {"Ge11": 0.09, "mean of all atoms": 0.03}, "moments_muB": {"cell": 1.0, "Ge11": 0.53}, "gap_eV": {"r²SCAN+rVV10": 0.84, "HSE06-D3(BJ)": 1.19}, "band_edges_from_the_vacuum_eV": {"r²SCAN+rVV10": {"highest_filled": -6.48, "lowest_empty": -5.64}, "HSE06-D3(BJ)": {"highest_filled": -6.71, "lowest_empty": -5.52}}, "dipole_e_Å": -1.98}, {"state": "the leaving gas", "is": "a molecule of HCl", "lengths_Å": {"H161–Cl159": 1.28}, "stiff_vibrations_per_cm": [2969], "bonded_neighbours_Å": {"Cl159": "H161 1.28", "H161": "Cl159 1.28"}, "loewdin_charges_e": {"Cl159": -0.19, "H161": 0.28, "mean of all atoms": 0.05}, "homo_lumo_gap_eV": {"r²SCAN+rVV10": 7.77, "HSE06-D3(BJ)": 8.29}}]}, "structures": {"about": "Positions in Å of the reacting groups and the atoms that hold them, with the vacuum along +z. The slab is periodic in its plane, so two bonded atoms may be printed a cell apart. The minima and saddles are r²SCAN+rVV10's.", "the path's start": "Ge11 8.74 8.00 15.33; Ge12 11.26 8.00 15.34; Ge23 8.09 6.00 14.08; Ge27 8.09 10.00 14.08; Cl159 8.00 8.00 17.35; H161 6.01 10.02 18.59", "the saddle": "Ge11 8.73 8.00 15.34; Ge12 11.26 8.00 15.34; Ge23 8.09 6.01 14.07; Ge27 8.09 9.99 14.08; Cl159 7.93 7.99 17.40; H161 7.09 7.91 19.17", "the path's end": "Ge11 8.70 8.00 15.46; Ge12 11.23 8.00 15.34; Ge23 8.10 6.05 14.09; Ge27 8.10 9.96 14.08; Cl159 7.36 7.88 18.45; H161 6.16 7.94 17.98"}, "run_times": ["relaxations with the learned potential PET-MAD and D3(BJ) (160 atoms): 22 s on 8 vCPUs (AMD EPYC).", "search for the step's paths with the learned potential PET-MAD and D3(BJ) (161 atoms): 1,243 s on 16 vCPUs (AMD EPYC).", "r²SCAN+rVV10 relaxation in our DFT code, with the learned potential PET-MAD choosing the steps (160 atoms): 173 s on 16 vCPUs (AMD EPYC).", "r²SCAN+rVV10 single point in our DFT code, with a search for lower electronic states (160 atoms): 385 s on 16 vCPUs (AMD EPYC).", "r²SCAN+rVV10 relaxation of a molecule in our DFT code, with the learned potential PET-MAD choosing the steps, 2 runs (1 to 2 atoms): 24 to 35 s each on 8 vCPUs (AMD EPYC, Intel Xeon).", "r²SCAN+rVV10 single point of a molecule in our DFT code, with a search for lower electronic states, 2 runs (1 to 2 atoms): 23 to 34 s each on 8 vCPUs (AMD EPYC).", "r²SCAN+rVV10 search for saddles and their ends in our DFT code, with the learned potential PET-MAD choosing the steps (161 atoms): 6,446 s on 32 vCPUs (AMD EPYC).", "r²SCAN+rVV10 single point in our DFT code, with a search for lower electronic states, 4 runs (159 to 161 atoms): 307 to 475 s each on 32 vCPUs (AMD EPYC).", "r²SCAN+rVV10 relaxation in our DFT code, with the learned potential PET-MAD choosing the steps (159 atoms): 446 s on 32 vCPUs (AMD EPYC).", "rev-vdW-DF2 single point of a molecule in our DFT code, with a search for lower electronic states, 2 runs (1 to 2 atoms): 10 to 20 s each on 8 vCPUs (AMD EPYC, Intel Xeon).", "RPBE single point of a molecule in our DFT code, with a search for lower electronic states, 2 runs (1 to 2 atoms): 7 to 14 s each on 8 vCPUs (AMD EPYC, Intel Xeon).", "HSE06-D3(BJ) single point of a molecule in our DFT code, with a search for lower electronic states, 2 runs (1 to 2 atoms): 8 to 17 s each on 8 vCPUs (AMD EPYC, Intel Xeon).", "rev-vdW-DF2 single point in our DFT code, with a search for lower electronic states (160 atoms): 282 s on 16 vCPUs (AMD EPYC).", "RPBE single point in our DFT code, with a search for lower electronic states (160 atoms): 252 s on 16 vCPUs (AMD EPYC).", "HSE06-D3(BJ) single point in our DFT code, with a search for lower electronic states (160 atoms): 41 s on one H200.", "rev-vdW-DF2 single points on 4 structures in our DFT code, with a search for lower electronic states (161 atoms): 906 s on 32 vCPUs (AMD EPYC).", "RPBE single points on 4 structures in our DFT code, with a search for lower electronic states (161 atoms): 870 s on 32 vCPUs (AMD EPYC).", "HSE06-D3(BJ) single points on 4 structures in our DFT code, with a search for lower electronic states (161 atoms): 162 s on one H200.", "r²SCAN+rVV10 force constants by finite differences in our DFT code, 4 runs (159 to 161 atoms): 1,785 to 2,590 s each on 32 vCPUs (Intel Xeon).", "r²SCAN+rVV10 force constants by finite differences in our DFT code, 2 runs (1 to 2 atoms): 24 to 36 s each on 8 vCPUs (AMD EPYC, Intel Xeon).", "r²SCAN+rVV10 force constants by finite differences in our DFT code (160 atoms): 1,117 s on 16 vCPUs (AMD EPYC).", "single points of a molecule or a capped cluster in HSE06-D3(BJ), ωB97M-V, r²SCAN+rVV10, in a triple-zeta basis, in our DFT code, 7 runs (1 to 15 atoms): 3 to 26 s each on 8 vCPUs (AMD EPYC).", "CCSD(T) of a molecule or a capped cluster in a triple-zeta basis, with MP2 in a quadruple-zeta one, in our DFT code, 5 runs (13 to 15 atoms): 65 to 298 s each on 16 vCPUs (AMD EPYC, Intel Xeon).", "CCSD(T) of a molecule or a capped cluster in a triple-zeta basis, with MP2 in a quadruple-zeta one, in our DFT code, 2 runs (1 to 2 atoms): 2 to 4 s each on 8 vCPUs (AMD EPYC)."]}